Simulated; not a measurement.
{"formula": "RbNa3Ag2Sb2", "space_group": "Pm", "property": "refractive index and optical absorption", "method": {"name": "r²SCAN+rVV10 by independent particles, moved to HSE06's gap, without excitons, local fields, phonons or spin–orbit coupling", "program": "dft", "known_error": "In our tests on 54 crystals with direct gaps over 1.2 eV, it missed the refractive index measured below the gap by 3% on average, while Abbe numbers were about a quarter too high, and absorption near the edge was often only half the measured."}, "notes": ["If p, d or f levels of Sb form a band edge, spin–orbit coupling mixes them, which can brighten a weak or forbidden transition, though not one that parity forbids, and can shrink the spread between polarisations.", "The onsets share the error of HSE06's gap. In our tests on 80 compounds of Cu or Ag, HSE06 missed the measured gap by 0.35 eV on average, and was usually too narrow.", "The remaining notes are on the crystal's structure and ground state.", "Without spin–orbit coupling, a narrow gap in r²SCAN+rVV10 of a compound of Sb, Te, Hg or Tl can be too wide as well as too narrow."], "caution": "Some of these results are doubtful; see the notes after them.", "structure": {"cell": {"a": 5.911, "b": 5.776, "c": 6.896, "beta": 101.52}, "sites": [["Rb", "1a", 0, 0, 0], ["Na", "1a", 0.3812, 0, 0.6644], ["Na", "1b", 0.1094, 0.5, 0.3595], ["Na", "1b", 0.7534, 0.5, 0.676], ["Ag", "2c", 0.5636, 0.2531, 0.19], ["Sb", "1a", 0.8316, 0, 0.4757], ["Sb", "1b", 0.3186, 0.5, 0.8865]], "relaxed_in": "r²SCAN+rVV10", "starting_structure": "a calculated one from the Open Quantum Materials Database"}, "values": {"refractive_index_at_long_wavelengths": 3.07, "electronic_permittivity": 9.43, "refractive_index_at_589_nm": 3.94, "refractive_index_at_589_nm_by_polarisation": {"along b": 3.67, "at 34° from a": 3.3, "at 45° from c": 4.98}, "birefringence_at_long_wavelengths": 0.662, "birefringence_at_589_nm": 1.684, "abbe_number": null, "onset_of_direct_absorption_at_1_per_μm_eV": 1.39, "onset_above_band_gap_eV": 0.4, "onset_of_direct_absorption_at_10_per_μm_eV": 1.7, "direct_absorption_at_589_nm_per_μm": 25, "efficiency_of_an_ideal_solar_cell_0.5_μm_thick_by_direct_absorption_percent": 21.1}, "ground_state": {"method": "r²SCAN+rVV10", "program": "dft", "energy_above_hull_meV_per_atom": 40, "magnetic_order": "none"}, "notes_on_the_results": {"notes": ["Every transition is moved up by 0.16 eV, which makes the least direct gap 1.32 eV, as in HSE06. The band gap in HSE06 is 0.99 eV, and without phonons nothing is absorbed between the two.", "The transition across r²SCAN+rVV10's least direct gap, at Γ, is forbidden or nearly so: its Kane energy 2|p|²/m is under 0.01 eV. The first transition at that point whose mean Kane energy is 1 eV or more lies 0.33 eV higher.", "Some polarisation reaches 1 per μm at 1.35 eV, and at 1.58 eV all of them do, a spread of 0.23 eV. The first polarisation lies along b and the last at 3° from c, 90° apart.", "Up to 8 eV, the mean ε₂, smoothed by 0.1 eV, has a peak of 14 at 2.7 eV.", "Light of 589 nm lies above the direct gap, so the index there is the real part of a complex one, which we haven't tested and which can change fast with the wavelength. The mean index doesn't rise from 656 nm to 486, where it is 3.87 and 3.61, so it has no Abbe number.", "Sunlight (AM1.5G) offers 48.8 mA/cm² above the band gap of 0.99 eV, of which a film 500 nm thick on a mirror, with no reflection at its front, absorbs 33.2 by direct transitions. With only the radiative loss of a perfect absorber with that gap, a film's efficiency would be 21.1%. With so indirect a gap a real film also absorbs with a phonon's help, as silicon does, and could be far more efficient.", "Spin–orbit coupling, which is left out, narrows the least direct gap by 0.15 eV, and may move the onsets by as much."]}, "run_times": {"this_property": ["HSE06 single point with band energies (8 atoms, 80 k-points, bands at 5 k-points): 49 s on 16 vCPUs (Intel Xeon).", "r²SCAN+rVV10 single point with independent-particle optics (8 atoms, 126 k-points, 94 bands, k·p interpolation between the k-points): 72 s on 4 vCPUs (Intel Xeon).", "r²SCAN+rVV10 single point with independent-particle optics (8 atoms, 126 k-points, 1 k-point for the optics, 14 empty bands): 46 s on 4 vCPUs (Intel Xeon).", "Together these used 21 vCPU-minutes."]}}